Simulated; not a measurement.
{"formula": "Ni2IrCu", "space_group": "Cmmm", "property": "band gap", "method": {"name": "HSE06, without phonons or spin–orbit coupling", "program": "dft", "known_error": "In our tests HSE06 closed several narrow gaps, of up to 0.3 eV, and an optical one of 0.75 eV. A zero can also be false where the real crystal has a lower symmetry."}, "notes": ["The remaining notes are on the crystal's structure and ground state.", "r²SCAN can give a metal moments that are too large, or that the real one lacks, and can choose the wrong order."], "structure": {"cell": {"a": 5.128, "b": 7.179, "c": 2.568}, "sites": [["Ni", "4e", 0.25, 0.25, 0], ["Ir", "2c", 0.5, 0, 0.5], ["Cu", "2d", 0, 0, 0.5]], "relaxed_in": "r²SCAN", "starting_structure": "a calculated one from the Alexandria database"}, "values": {"band_gap_eV": 0.0}, "ground_state": {"method": "r²SCAN", "program": "dft", "energy_above_hull_meV_per_atom": 43, "band_gap_eV": 0.0, "band_gap_with_spin_orbit_eV": 0.0, "magnetic_order": "ferromagnetic"}, "notes_on_the_results": {"notes": ["Neither spin has a gap at the Fermi level in HSE06.", "HSE06's result is from a start with a U on the d or f orbitals (but none in the result), which ends 66 meV per atom below the usual start, with no atom moved."]}, "run_times": {"this_property": ["HSE06 single point with band energies, 2 runs (4 atoms, 324 k-points, bands at 10 k-points, spin-polarised): 24 to 36 s each on 16 vCPUs (AMD EPYC).", "HSE06 single point (4 atoms, 324 k-points, spin-polarised): 20 s on 16 vCPUs (AMD EPYC).", "Together these used 21 vCPU-minutes."]}}